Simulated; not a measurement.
{"formula": "W3O8", "space_group": "P2/c", "property": "magnetic ground state among collinear orders", "method": {"name": "r²SCAN+U (U = 3 eV on W)", "program": "dft", "known_error": "On oxides and halides with a U in our tests, it told rightly whether a magnet has a net moment or is an antiferromagnet in 158 of 184, missed measured ordered moments by 0.3 μB on average, and gave an order to 10 of 11 that really have none. Its competing phases and elements may have used any of our builds. Put on one zero, their energies agreed within 0.13 meV per atom in nine of ten, but about one magnetic run in fifty ended in another state."}, "notes": ["The moments are spins alone, and a site's is that within a sphere whose radius is about 0.4 of its atom's shortest bond. That holds only a third to three quarters of a 4d or 5d ion's spin.", "A label such as W1 counts that element's sites, in the structure's order.", "The values with spin–orbit coupling rest on a further run, with no atom moved and the spins started along c. All the others leave it out.", "The gap in r²SCAN+U may be too narrow, but a U on Mo or W can also open a gap in a crystal that is really a metal.", "The magnetic orders were compared without spin–orbit coupling, which is strong on W, and can change which is lowest."], "caution": "Some of these results are doubtful; see the notes after them.", "values": {"magnetic_order": "antiferromagnetic", "kind_of_order_is_decided_in_this_method": true, "net_moment_μB_per_formula_unit": 0.0, "site_moments_μB": {"W1": [0.89, -0.89]}, "with_spin_orbit": {"sizes_of_spin_moments_μB": {"W": {"from": 0.02, "to": 0.86}}}, "without_it_on_the_same_k_points": {"sizes_of_spin_moments_μB": {"W": {"from": 0.02, "to": 0.89}}}, "list_of_orders": [{"order": "the ground state's order (spins opposed in none of the W1–W1 pairs at 4.94 Å, all at 5.52 Å and all at 5.89 Å)", "energy_meV_per_magnetic_atom": -115}, {"order": "spins opposed in all of the W1–W1 pairs at 4.94 Å, none at 5.52 Å and none at 5.89 Å", "energy_meV_per_magnetic_atom": -115}, {"order": "spins opposed in none of the W1–W1 pairs at 4.94 Å, all at 5.52 Å and none at 5.89 Å", "energy_meV_per_magnetic_atom": -30}, {"order": "spins opposed in all of the W1–W1 pairs at 4.94 Å, none at 5.52 Å and all at 5.89 Å", "energy_meV_per_magnetic_atom": -27}, {"order": "parallel spins", "energy_meV_per_magnetic_atom": 0}]}, "structure": {"cell": {"a": 4.915, "b": 5.794, "c": 10.591, "beta": 117.16}, "sites": [["W", "2e", 0, 0.162, 0.25], ["W", "4g", 0.2499, 0.3222, 0.987], ["O", "4g", 0.0017, 0.0972, 0.8782], ["O", "4g", 0.0228, 0.3928, 0.1054], ["O", "4g", 0.4536, 0.1589, 0.3707], ["O", "4g", 0.4522, 0.392, 0.8894]], "relaxed_in": "r²SCAN+U (U = 3 eV on W)", "starting_structure": "a calculated one from the Materials Project"}, "ground_state": {"method": "r²SCAN+U", "program": "dft", "energy_above_hull_meV_per_atom": 88}, "notes_on_the_results": {"notes": ["By their coarse meshes of k-points, the list's energies can be several meV off.", "Another structure of this formula, one from the Materials Project in space group Cmmm, lies 73 meV per atom below the crystal.", "Another structure of this formula, one from the Materials Project in space group Pbam, lies 61 meV per atom below the crystal.", "Spins are parallel out to 4.92 Å, and opposed in all of the W1–W1 pairs at 5.62 Å and in all at 5.65 Å. The spins form (010) layers 1.9 to 3.9 Å apart, two up and two down.", "This is the lowest state found from 13 collinear starts. The list's distances and energies, per magnetic atom, are from rougher runs with fewer k-points, on the structure to which parallel spins first relaxed. With the two compared states relaxed and with the full k-points, this state lies 12.7 meV per magnetic atom below parallel spins. The list leaves out further states, from +6.1 up. In the list, the state at 0 is a metal. The atoms that count as magnetic here are 1/3 of the W.", "The list's differences are far larger than the final runs', so its states probably have other fillings of the orbitals, and those differences aren't couplings of the spins.", "The electrons with a U may settle in several states, and this is the lowest that a search found in this cell."]}}